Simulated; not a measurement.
{"formula": "HgZnTe2", "space_group": "P-4m2", "property": "point defect", "of": {"defect": "Li on Zn's site"}, "method": {"name": "HSE06 supercell at one k-point, with the atoms held where r²SCAN+rVV10 left them after a search in PBEsol, and corrected for its size", "program": "VASP 6.6.1, with our DFT code for the band gap and the permittivities, and pydefect 0.10.1 for the correction"}, "notes": ["Only the nearest neighbours are listed, so longer bonds may be left out.", "A shallow level's depth isn't the hybrid's own, since the model takes its mass and permittivity from the study in r²SCAN.", "The remaining notes are on the crystal's structure and ground state.", "The ground state's two gaps alone don't show whether spin–orbit coupling has inverted the bands.", "Without spin–orbit coupling, a narrow gap in r²SCAN+rVV10 of a compound of Sb, Te, Hg or Tl can be too wide as well as too narrow.", "With spin–orbit coupling a gap in r²SCAN+rVV10 is usually too narrow, unless the bands are inverted, so it needn't be nearer the real one than the gap without."], "caution": "Some of these results are doubtful; see the notes after them.", "structure": {"cell": {"a": 4.439, "c": 6.341}, "sites": [["Hg", "1a", 0, 0, 0], ["Zn", "1c", 0.5, 0.5, 0.5], ["Te", "2g", 0, 0.5, 0.2717]], "relaxed_in": "r²SCAN+rVV10", "starting_structure": "a calculated one from the Materials Project"}, "values": {"host_band_gap_eV": 0.97, "stable_charges": [0, -1], "transition_levels": [{"charges": "0/-1", "above_valence_band_eV": 0.02, "below_conduction_band_eV": 0.95, "kind": "shallow acceptor"}]}, "ground_state": {"method": "r²SCAN+rVV10", "program": "our DFT code", "energy_above_hull_meV_per_atom": 11, "magnetic_order": "none"}, "notes_on_the_results": {"notes": ["Charges from +1 to −1 were calculated, in a supercell of 48 atoms whose images lie 11.8 Å apart. There, at one mean-value k-point, away from Γ, VASP relaxed eight defect structures with PBEsol, and then, with r²SCAN+rVV10, the best at each charge that the defect held. A relaxation stops, often at its first step in the second functional, once it is predicted to gain under 4 meV more in the first or 8 meV in the second, and that gain is counted. One that runs out of steps may have up to 50 meV left. The size correction (after Kumagai and Oba) uses a static permittivity of 14.2 to 17.1 by axis. Across a direct gap of only 0.54 eV that permittivity may be too large, and so the correction too small.", "VASP then ran HSE06 on two of the defect's structures and on the perfect cell, with the atoms held. Those are the states that were stable in r²SCAN or might become so, and the hybrid hasn't tested any other charge. The valence-band top is the perfect cell's highest level, moved by r²SCAN's step from its k-point to the true top, and the gap of 1.0 eV is HSE06's by our DFT code. These values leave out spin–orbit coupling, which narrows the ground state's gap by 0.25 eV.", "As the Fermi level rises through the gap, the defect's charge goes from 0 to −1. (0/−1) is shallow: no deeper state of its hole was found, and a hydrogen-like model with a calculated band mass of 0.4 free-electron masses binds it by roughly 0.021 eV. No positive state was found to be stable in the gap.", "Counting from the valence-band top, the study from r²SCAN+rVV10's energies, in the same gap, has (0/−1) shallow, about 0.021 eV from the valence-band top by a hydrogen-like model.", "At a charge of −1, it has 4 Te at 2.69 Å, where Zn had 4 Te at 2.65 Å.", "The remaining notes are on the crystal's structure and ground state.", "Another structure of this formula, one built by analogy in space group I-42d, lies 8 meV per atom below the crystal."], "on_the_method": {"known_error": "Only two deep acceptors' levels were checked, which were 0.06 and 0.13 eV deeper than measured."}}, "run_times": {"this_property": ["Our DFT code, r²SCAN single point, 2 runs (4 atoms): 7 s (72 k-points) and 8 s (294 k-points) on 4 vCPUs (AMD EPYC).", "Our DFT code, r²SCAN single point with band energies, 2 runs (4 atoms, 245 k-points): 7 s (bands at 3 k-points) and 15 s (bands at 100 k-points) on 4 vCPUs (AMD EPYC).", "Our DFT code, HSE06 single point (4 atoms, 108 k-points): 26 s on 16 vCPUs (Intel Xeon).", "Our DFT code, r²SCAN single point with band energies (4 atoms, 245 k-points, bands at 4 k-points): 8 s on 4 vCPUs (Intel Xeon).", "Our DFT code, r²SCAN DFPT Γ-point phonons, permittivity and Born charges with their ground state (4 atoms, 294 k-points, further k-points of its own for the field's response): 88 s on 16 vCPUs (Intel Xeon).", "pydefect, finite-size charge corrections, 9 runs: 2 to 3 s each on 4 vCPUs, summing to 21 s.", "Its runs, timed or not, include those on the perfect crystal, and the semilocal search for the defect's structures."]}}